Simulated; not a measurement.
{"formula": "MgAl2O4", "space_group": "Fd-3m", "property": "relaxed structure and ground state", "method": {"name": "vdW-DF-cx", "program": "VASP 6.6.1", "in_general": "The crystal is relaxed with density functional theory in VASP, a plane-wave PAW code, using vdW-DF-cx, a nonlocal van der Waals functional, with spin. DFT starts from a learned potential's guess (PET-MAD or PET-OMat) where that lies near the starting structure, and from the starting structure too where the guess goes far. A few collinear magnetic orders are tried wherever a moment survives, and the relaxation keeps the starting symmetry unless such an order lowers it. All this is at 0 K, for perfectly ordered crystals, without zero-point energy, spin–orbit coupling or a Hubbard U. VASP gives the energies, forces and stresses, and our own optimiser moves the atoms and the cell, with the stress corrected for the finite cutoff."}, "values": {"volume_Å3_per_atom": 9.58, "density_g_per_cm3": 3.52, "formation_energy_eV_per_atom": -3.119, "band_gap_eV": 5.33, "least_direct_gap_eV": 5.34, "magnetic_order": "none"}, "structure": {"origin_choice": 2, "cell": {"a": 8.126}, "sites": [["Mg", "8a", 0.125, 0.125, 0.125], ["Al", "16d", 0.5, 0.5, 0.5], ["O", "32e", 0.2635, 0.2635, 0.2635]], "relaxed_in": "vdW-DF-cx", "starting_structure": "a measured one from the Crystallography Open Database", "before_relaxation": {"space_group": "Fd-3m", "origin_choice": 2, "cell": {"a": 8.09}, "sites": [["Mg", "8a", 0.125, 0.125, 0.125], ["Al", "16d", 0.5, 0.5, 0.5], ["O", "32e", 0.2633, 0.2633, 0.2633]]}}, "measured": ["Measured at an unlisted temperature: a = 8.090 Å (Finger et al., Physics and Chemistry of Minerals, 1986; COD 9005807). The relaxed volume is 1.3% larger. In the measured cell, the relaxed fractional coordinates put every atom within 0.01 Å of its measured place."], "notes_on_the_results": {"notes": ["Relaxed MgAl₂O₄: space group Fd-3m, 14 atoms in the primitive cell, 9.58 Å³ per atom, 3.52 g/cm³", "Neighbours: Mg has 4 O at 1.95 Å [MgO₄ tetrahedron]. Al has 6 O at 1.93 Å [AlO₆ octahedron, angles 83 to 97°]. O has 3 Al at 1.93 Å and 1 Mg at 1.95 Å. The shortest Al–Al distance is 2.87 Å, Mg–Al 3.37 Å and Mg–Mg 3.52 Å.", "Formation energy: −3.119 eV per atom, from hcp Mg (space group P6_3/mmc), fcc Al (space group Fm-3m) and O₂ molecules.", "Magnetism: no moments survive from a start with parallel spins.", "Band gap (vdW-DF-cx): 5.33 eV, indirect, from a point near k = (0.24, 0.24, 0.05) to Γ. At their nearest, the two edges' k-points lie 0.26 Å⁻¹ apart. The least direct gap is 5.34 eV, at Γ. Here k is in the reciprocal axes of the conventional cell."]}, "run_times": {"this_calculation": ["VASP, vdW-DF-cx single point, 2 runs (14 atoms): 38 s (4×4×4 k-mesh, spin-polarised, light settings) and 42 s (6×6×6 k-mesh) on 16 vCPUs (AMD EPYC).", "The learned potential PET-OMat, finite-difference Hessian to precondition DFT's relaxation (14 atoms): 9 s on 4 vCPUs (AMD EPYC).", "VASP, vdW-DF-cx relaxation (14 atoms, 4×4×4 k-mesh, 3 steps): 59 s on 16 vCPUs (AMD EPYC).", "VASP, vdW-DF-cx single point with band energies (14 atoms, 4×4×4 k-mesh, bands at 42 k-points): 48 s on 16 vCPUs (AMD EPYC).", "Together these used 50 vCPU-minutes."]}}